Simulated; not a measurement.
{"fragment": "Si3H8", "formula": "Si3H8", "covered_by": "Si*, 18 in the cell, or 14.5 a nm²", "face": "tetragonal WSi₂(112)", "about": "Part of a network of reactions for the thermal atomic layer deposition of WSi2 on itself. The slab was cut from the crystal at rev-vdW-DF2's lattice (a = 3.226, c = 7.858 Å), and is 8.4 Å thick, with its lowest 57% of atoms held and Si outermost. In rev-vdW-DF2 it had the lowest surface energy of 19 endings of 9 low-index faces that aren't polar, each in its smallest cell, at chemical potentials midway between those of the film's equilibria with its two neighbouring solids. In rev-vdW-DF2's tests of this slab with Cl, CO and an adatom, a finer k-mesh than the energies' moved an energy of adsorption by up to 0.005 eV (0.3%), a wider cell (where the site was the same) by 0.04 eV (2.4%), and more held layers by 0.09 eV (5.5%), where the percentages are of those energies' mean size. Its outer atoms shift off their symmetric places, in patterns that lie within 0.02 eV a cell of one another. The film is taken to be this form of the crystal, though it may grow in another, or be amorphous.", "method": "Plane-wave PAW DFT in our DFT code. rev-vdW-DF2 made the structures and vibrations, from starts that learned potentials proposed, and r²SCAN+rVV10, optB88-vdW and RPBE are single points on those structures. optB88-vdW is close kin to rev-vdW-DF2, so their agreement shows little. RPBE has no dispersion, so it binds large fragments too weakly, to the slab and to each other. A star marks what is adsorbed. Energies are electronic, with no zero-point energy unless they say so. PET-MAD ran with D3 dispersion. The slab is W24Si60, with its lowest 48 atoms held, in a cell of 1.24 nm² by 30 Å, with a dipole correction. Its k-mesh is 2×2 shifted for structures and 3×3 for energies, which are extrapolated from a Gaussian smearing of 0.2 eV. Each energy had a search for lower electronic states. rev-vdW-DF2's also tested for a magnet, and the other methods have spin only where it found one. In a bond or a structure the slab's atoms are marked (s) and the layer's (l), and z is from the slab's highest atom under the layer alone. Atoms count as bonded within 1.22 times the sum of their covalent radii plus 0.1 Å, and hollows of different stacking aren't told apart. Wavenumbers are with the slab held still, so by the reduced mass the stretch of a bond to one of its atoms is too low, by up to about half where that atom is much the lighter. The layer is held still too, so the stretch of a heavy atom's bond to one of its light atoms can be several times too low. The layer serves as the surface. Its atoms stay near their places in the lowest arrangement found in which all touch the slab, and none of the slab's moves by over about 1.8 Å. Each energy is taken against that layer alone. Whatever the equation names is added to the whole layer. Whether such a layer would form, or last at a process's temperature, isn't tested here.", "the_layer_alone_in_rev-vdW-DF2": {"copies_by_their_bonds": {"Si to 1 Si": 7, "Si to 2 Si and 1 W": 6, "Si to 2 Si": 2, "Si to 1 Si and 1 W": 1, "Si to 3 Si and 1 W": 1, "Si to 3 Si": 1}, "contacts_of_bonding_length_between_copies": {"Si–Si": 27}, "it_rebuilds_the_face": "It moves atoms of the slab by up to about 1.4 Å."}, "known_errors": ["Against 9 binding energies of H, O and small molecules on Ru, Rh and Ir, derived from measurements, the mean absolute error was 0.33 eV (29% of the mean size) in rev-vdW-DF2, 0.49 (43%) in r²SCAN+rVV10, 0.33 (29%) in optB88-vdW and 0.29 (25%) in RPBE. In rev-vdW-DF2, all of them were too strong. RPBE's error is mostly that of NH₃ and two alkanes, which it binds too weakly or not at all. In rev-vdW-DF2, 7 differences between them of over 0.2 eV (0.61 on average) were 25% off, and 100% had the right sign. So rev-vdW-DF2 missed our pass mark (0.2 eV and 25%, with differences under 50% off and 85% right in sign). Trends between faces are barely tested. No measured case had a halogen, a precursor or a large ligand, or was on Mo or a compound.", "That check is of clean faces. Among spectators only two values were checked, water's binding among O on Ru and CO's barrier to burning among O on Rh (with 0.44 of a layer, against the measured 0.5), and the mean absolute error was 0.18 eV (20% of the mean size) in rev-vdW-DF2, 0.33 (37%) in r²SCAN+rVV10, 0.18 (21%) in optB88-vdW and 0.27 (30%) in RPBE. These are too few for a pass.", "A lower arrangement may exist. A fragment that is no step's reactant has seldom had such a start.", "Of 161 random states and tops on covered faces, a search twice as long from another seed found one lower by over 0.1 eV for 29 (18%), by 1.12 eV at most, and only a higher one for 25. It found one for 1 of the 2 that had none.", "In 14 random cases with no spin in the narrower cells, VASP's r²SCAN+rVV10 gave the saddles' heights over their two ends within 0.008 eV of this program's on average (1.0% of their mean size), and 0.04 eV at worst."], "search": "The learned potential PET-MAD relaxed 112 starts, and then 64 changes to the lowest. The starts brought the free molecule down onto the layer, so a lower form may lie behind a barrier. Another learned potential relaxed the lowest again, with more starts. DFT relaxed 6 of the proposed structures. The given state is from one that was taken from the path of a step.", "reaction": "Si3H8(g) → Si3H8*", "its_energy_eV": {"clean": {"rev-vdW-DF2": -0.54, "r²SCAN+rVV10": -0.52, "optB88-vdW": -0.64, "RPBE": 0.28}}, "in_rev-vdW-DF2": {"bonded": "no bond to the slab", "bonded_on_the_clean_face": "no bond to the slab", "bonds_to_the_slab_Å": "none, and the nearest contact is 3.03 Å", "own_bonds_Å": {"Si1–H2": 1.49, "Si1–H3": 1.5, "Si1–H4": 1.5, "Si1–Si5": 2.35, "Si5–H6": 1.5, "Si5–H7": 1.5, "Si5–Si8": 2.35, "Si8–H9": 1.5, "Si8–H10": 1.5, "Si8–H11": 1.49}, "bader_charge_e": -0.05, "bader_charges_e": {"Si1": 1.93, "Si5": 1.26, "Si8": 1.93}, "work_function_eV": {"the_layer_alone": 4.77, "with_it": 4.75}, "wavenumbers_cm-1": "34 39 52 57 70 80 108 132 150 281 365 405 421 450 534 558 672 678 831 843 882 897 903 906 911 2104 2117 2121 2129 2139 2142 2151 2153", "structure_Å": "Si1 0.00 0.00 4.96; H2 0.77 -0.10 6.24; H3 0.98 0.03 3.83; H4 -0.77 1.28 4.95; Si5 -1.46 -1.83 4.78; H6 -2.21 -1.77 3.48; H7 -2.47 -1.71 5.88; Si8 -0.40 -3.92 5.02; H9 0.33 -4.31 3.77; H10 0.61 -3.84 6.12; H11 -1.39 -4.99 5.34"}, "doubts": ["Some of these results are doubtful; see the notes after them."], "notes_on_the_results": {"doubts": ["Si3H8* moves an atom of the slab or the layer by 1.23 Å, so it doesn't simply lie on the face as that was cut.", "In rev-vdW-DF2 3 of 6 starts of Si3H8* didn't stay as they were. The lowest of those moved an atom of the surface by 1.8 Å, 0.38 eV above the given state."]}, "run_times": ["a search for a fragment's layers with the learned potential PET-MAD (113 atoms): 3,032 s on 16 vCPUs (AMD EPYC).", "anneals by molecular dynamics, and relaxations with a learned potential, and not DFT (102 atoms): 103 s on one shared H100.", "relaxations with a learned potential, and not DFT, 2 runs (102 to 113 atoms): 2 to 10 s each on one shared H100.", "rev-vdW-DF2 relaxation of a slab in our DFT code, 11 runs (102 to 113 atoms): 54 to 842 s each on 16 vCPUs (AMD EPYC, Intel Xeon).", "rev-vdW-DF2 single point on a slab in our DFT code, with a search for lower electronic states, 4 runs (102 to 113 atoms): 35 to 361 s each on 16 vCPUs (AMD EPYC, Intel Xeon).", "a search for a fragment's poses with the learned potential PET-MAD (113 atoms): 778 s on 16 vCPUs (AMD EPYC).", "r²SCAN+rVV10 single point on a slab in our DFT code, with a search for lower electronic states, 2 runs (102 to 113 atoms): 143 to 205 s each on 16 vCPUs (AMD EPYC).", "optB88-vdW single point on a slab in our DFT code, with a search for lower electronic states, 2 runs (102 to 113 atoms): 53 to 178 s each on 16 vCPUs (AMD EPYC, Intel Xeon).", "RPBE single point on a slab in our DFT code, with a search for lower electronic states, 2 runs (102 to 113 atoms): 34 to 38 s each on 16 vCPUs (AMD EPYC).", "rev-vdW-DF2 force constants of an adsorbate by finite differences in our DFT code, 2 runs (113 atoms): 617 to 1,465 s each on 16 vCPUs (Intel Xeon)."]}